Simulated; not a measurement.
{"formula": "BaCaPt2Ga4", "space_group": "Amm2", "property": "electric field gradients and quadrupole couplings", "method": {"name": "r²SCAN", "program": "dft", "known_error": "These runs use's own PAW data, which differ from the ground state's."}, "notes": ["The gradients are for atoms at rest. Vzz is the tensor's principal value of largest size. A coupling is the size of eQVzz/h, for the isotope's tabulated quadrupole moment Q (Stone, IAEA, INDC(NDS)-0833, 2021). A site's number counts its element's sites in the structure's order.", "Spin–orbit coupling is left out, which can move the gradients at and beside Pt. In our tests it moved some heavy elements' by next to nothing, and Bi's in Bi₂Se₃ by over half."], "caution": "Some of these results are doubtful; see the notes after them.", "values": {"sites": {"Ba": {"Vzz_1e21_V_per_m2": -9.9, "asymmetry": 0.8, "isotope": "137Ba", "quadrupole_coupling_size_MHz": 56.5, "highest_NQR_line_MHz": 31.1}, "Ca": {"Vzz_1e21_V_per_m2": -3.35, "asymmetry": 0.89, "isotope": "43Ca", "quadrupole_coupling_size_MHz": 3.31, "highest_NQR_line_MHz": 0.649}, "Pt1": {"Vzz_1e21_V_per_m2": 24.8, "asymmetry": 0.12, "Vzz_axis": "along c"}, "Pt2": {"Vzz_1e21_V_per_m2": 17.0, "asymmetry": 0.63, "Vzz_axis": "along c"}, "Ga1": {"Vzz_1e21_V_per_m2": 6.28, "asymmetry": 0.35, "isotope": "69Ga", "quadrupole_coupling_size_MHz": 26.0, "highest_NQR_line_MHz": 13.3}, "Ga2": {"Vzz_1e21_V_per_m2": 8.59, "asymmetry": 0.33, "isotope": "69Ga", "quadrupole_coupling_size_MHz": 35.5, "highest_NQR_line_MHz": 18.1}}}, "structure": {"cell": {"a": 7.438, "b": 4.191, "c": 11.241}, "sites": [["Ba", "2a", 0, 0, 0], ["Ca", "2b", 0.5, 0, 0.1053], ["Pt", "2a", 0, 0, 0.2733], ["Pt", "2b", 0.5, 0, 0.8332], ["Ga", "4c", 0.2019, 0, 0.7206], ["Ga", "4c", 0.3142, 0, 0.379]], "relaxed_in": "r²SCAN", "starting_structure": "a calculated one from the Open Quantum Materials Database"}, "ground_state": {"method": "r²SCAN", "program": "dft", "energy_above_hull_meV_per_atom": 54, "magnetic_order": "none"}, "notes_on_the_results": {"notes": ["By Löwdin's projections in the DFT code, Pt1's d orbitals hold 9.01 electrons, and dxy + dx²−y² − (dxz + dyz)/2 − dz² is −0.09, with z along the axis of Vzz; Pt2's d orbitals hold 9.00 electrons, and dxy + dx²−y² − (dxz + dyz)/2 − dz² is −0.11, with z along the axis of Vzz. These counts move charge from anions to cations, so they compare only between sites with like neighbours, and to about 0.03 electron. A positive imbalance makes Vzz more positive, but uneven p orbitals, which aren't counted, often outweigh it.", "The gradient at Pt1 and Pt2 is what is left of large parts that cancel.", "At Ba, Ca, Ga1 and Ga2, a coarser mesh of k-points may change the gradient by up to a quarter, or by 0.04 × 10²¹ V/m² where it is small.", "We haven't compared a gradient at Pt1 and Pt2 with measurement, so the known error doesn't cover it.", "Where the asymmetry is near 1, Vzz's sign and axis say little."]}, "run_times": {"this_property": ["r²SCAN single point with electric field gradients (8 atoms, 2,240 k-points): 3.1 min on 4 vCPUs (Intel Xeon).", "r²SCAN single point with electric field gradients on a coarser k-mesh as a check (8 atoms, 1,080 k-points): 2.0 min on 4 vCPUs (Intel Xeon).", "r²SCAN single point (8 atoms, 540 k-points): 53 s on 4 vCPUs (AMD EPYC).", "Together these used 24 vCPU-minutes."]}}